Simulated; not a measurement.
{"material": "amorphous Ge₁₈Se₇₀Te₁₂", "family": "infrared chalcogenide glasses", "design": {"base": "Se", "second": "Te", "second_percent": 12, "third": "Ge", "third_percent": 18, "fourth": null, "fourth_percent": 0}, "nominal_atomic_percent": {"Ge": 18.0, "Se": 70.0, "Te": 12.0}, "method": "One cell of this glass, which learned potentials quenched from the melt and DFT then relaxed. One cell's values scatter about the glass's. The melts were cooled under a load, which was chosen to bring six trial glasses near their measured densities. So fast a quench leaves more disorder than a real glass has, and the composition may really crystallise or unmix. VASP then calculated the cells in r²SCAN+rVV10 at one k-point, without spin. A cell counts as relaxed if no force is over 0.15 eV/Å. A learned potential proposes how the ions follow a strain or a field, and directions in which it slides are pinned. That can leave one cell's modulus a fifth too high. The moduli are Voigt's averages, an upper bound. Neighbours are counted within 0.4 Å of the sum of their covalent radii but not across four-membered rings, and their means are over the atoms. The mean bond length averages each kind of bond's median. The formation energy is from the elements' crystals and molecules, whose runs had their own cutoff and k-meshes, with no correction. The electrons' responses are plain r²SCAN's. The spectrum is of independent electrons on a finer mesh, with the empty bands raised by HSE06's shift. Tauc's line is fitted where α is 100,000 to 400,000 per cm. The index is at 1550 nm, from that spectrum alone. The index leaves out the defects' absorption, below the Tauc gap or under 0.25 eV in r²SCAN. A nearly gapless cell's index can be a fifth from the others'.", "check_against_measurements": {"summary": "Against measurements on chalcogenide films and glasses, this method's mean error, and its root-mean-square error in a change, were: density 3% low and 4% (32 cases, and 1 with no value); Young's modulus 14% low and 20% (32 cases); index 7% high and 11% (18 cases); dielectric constant κ 4% high and 24% (8 cases, and 2 with no value); Tauc gap 22% low and 29% (27 cases). Over amorphous materials of all sorts, they were 1% high and 2% for 50 bond lengths, and 1% high and 13% for 53 coordination numbers. Between like materials the Tauc gap did no better than predicting no change. There were too few cases to judge dielectric constant κ. No formation energy or thermal conductivity was compared.", "properties": {"density": {"bar": "met", "least_change_taken_as_resolved": "10%"}, "Young's modulus": {"bar": "missed, with an error in a change of 20%, against a bar of 13% and 44% for predicting no change", "least_change_taken_as_resolved": "22%"}, "refractive index": {"bar": "missed, with an error in a change of 11%, against a bar of 3.5% and 22% for predicting no change", "least_change_taken_as_resolved": "13%"}, "mean bond length": {"bar": "missed, with an error in a change of 2.7% among films, against a bar of 2% and 22% for predicting no change", "least_change_taken_as_resolved": "4%"}, "mean coordination number": {"bar": "missed, with an error in a change of 13% (15% among films), against a bar of 10% and 69% for predicting no change", "least_change_taken_as_resolved": "17%"}}, "failed": {"Tauc gap, between like materials": "an error in a change of 29%, against a bar of 9% and 24% for predicting no change"}}, "atoms_in_the_cell": {"Ge": 18, "Se": 70, "Te": 12}, "density_g_per_cm3": 4.509, "youngs_modulus_gpa": 17.399, "mean_coordination": 2.36, "mean_bond_length_angstrom": 2.423, "formation_energy_ev_per_atom": -0.082, "bulk_modulus_gpa": 13.094, "shear_modulus_gpa": 6.805, "failures": [], "structure_from_the_learned_potential": {"cubic_cell_side_angstrom": 14.619, "positions_angstrom": {"Ge": [[2.127, 10.076, 10.153], [10.815, 9.848, 7.139], [5.237, 0.409, 11.874], [11.582, 13.051, 13.47], [10.885, 3.043, 7.93], [8.451, 4.514, 1.515], [2.026, 8.528, 13.409], [3.564, 7.177, 5.913], [6.748, 2.454, 14.605], [11.617, 5.892, 14.504], [14.157, 10.648, 8.575], [1.985, 1.637, 11.002], [10.79, 0.769, 10.563], [12.949, 3.204, 2.02], [10.25, 2.871, 4.486], [8.446, 13.197, 12.157], [1.984, 0.743, 4.834], [1.651, 11.676, 0.752]], "Se": [[13.311, 6.784, 1.31], [3.179, 4.999, 13.151], [3.263, 13.305, 1.416], [7.805, 5.627, 9.136], [14.544, 6.03, 6.129], [7.211, 1.129, 3.095], [12.739, 5.318, 3.11], [1.901, 2.472, 6.457], [0.091, 0.258, 3.47], [1.147, 0.13, 9.361], [0.435, 2.044, 1.865], [13.098, 13.301, 0.65], [5.13, 0.184, 9.483], [9.521, 14.02, 14.094], [0.22, 1.686, 7.872], [9.54, 6.777, 8.103], [3.172, 5.656, 7.715], [12.387, 9.065, 8.766], [8.531, 2.954, 7.469], [6.343, 2.479, 12.271], [12.254, 3.558, 14.368], [3.174, 3.485, 10.094], [11.906, 3.814, 5.959], [6.436, 11.049, 1.694], [13.737, 12.55, 7.224], [12.514, 14.093, 11.539], [3.094, 6.784, 0.053], [7.996, 12.353, 6.934], [11.579, 4.36, 9.753], [8.673, 8.999, 7.776], [2.419, 7.927, 11.13], [4.811, 12.334, 2.879], [1.648, 9.804, 7.837], [6.118, 4.498, 1.067], [3.021, 0.413, 12.773], [10.436, 3.052, 11.341], [11.063, 10.754, 13.103], [11.716, 0.879, 8.392], [9.553, 11.218, 11.373], [0.92, 6.136, 8.219], [10.159, 9.953, 1.728], [4.004, 11.515, 10.383], [3.58, 1.861, 3.406], [7.694, 11.843, 4.636], [11.69, 8.602, 5.262], [3.168, 10.489, 13.959], [9.341, 6.462, 0.442], [5.818, 10.089, 10.038], [1.666, 7.206, 2.666], [8.798, 4.66, 3.872], [8.967, 1.301, 5.789], [11.544, 6.989, 12.385], [11.402, 1.591, 2.89], [0.464, 13.263, 13.971], [9.105, 2.626, 0.278], [8.953, 13.411, 3.424], [2.749, 13.456, 6.06], [2.131, 11.711, 4.651], [6.048, 0.509, 1.179], [8.585, 14.581, 10.25], [6.157, 13.031, 12.789], [13.788, 7.369, 11.877], [6.408, 9.291, 12.173], [0.339, 10.341, 2.109], [0.108, 2.941, 11.689], [14.28, 8.802, 13.754], [5.922, 7.006, 12.15], [4.818, 9.086, 6.374], [0.182, 11.28, 10.779], [4.658, 5.868, 4.244]], "Te": [[5.865, 8.647, 2.368], [2.53, 4.812, 3.229], [5.343, 2.648, 8.97], [0.787, 4.164, 13.811], [14.153, 11.638, 4.781], [8.097, 5.778, 11.705], [9.955, 8.05, 3.542], [11.068, 11.958, 2.914], [10.565, 12.429, 7.103], [1.134, 8.07, 5.035], [6.948, 8.498, 4.917], [5.549, 1.813, 5.001]]}}, "structure_relaxed_by_dft": {"cubic_cell_side_angstrom": 14.552, "positions_angstrom": {"Ge": [[2.162, 10.002, 10.125], [10.803, 9.852, 7.107], [5.32, 0.361, 11.762], [11.651, 13.021, 13.309], [10.646, 3.128, 7.988], [8.364, 4.491, 1.48], [2.078, 8.47, 13.359], [3.575, 7.191, 5.941], [6.734, 2.362, 14.519], [11.541, 5.93, 14.469], [14.102, 10.66, 8.572], [1.961, 1.543, 11.068], [10.76, 0.64, 10.404], [12.891, 3.259, 2.082], [10.118, 2.953, 4.53], [8.475, 13.022, 12.03], [2.042, 0.775, 4.811], [1.612, 11.676, 0.735]], "Se": [[13.238, 6.802, 1.348], [3.13, 4.932, 12.985], [3.265, 13.25, 1.442], [7.6, 5.723, 8.897], [14.508, 5.947, 6.113], [7.24, 1.002, 3.093], [12.584, 5.365, 3.158], [1.979, 2.494, 6.462], [0.123, 0.34, 3.48], [1.175, 0.113, 9.32], [0.472, 2.167, 1.863], [13.09, 13.545, 0.56], [5.071, 0.203, 9.379], [9.578, 14.029, 13.859], [0.281, 1.722, 7.867], [9.302, 6.757, 7.695], [3.151, 5.717, 7.784], [12.353, 9.06, 8.756], [8.309, 2.911, 7.452], [6.432, 2.418, 12.169], [12.183, 3.594, 14.355], [3.012, 3.481, 10.194], [11.575, 4.119, 6.053], [6.424, 10.962, 1.609], [13.692, 12.54, 7.184], [12.519, 13.836, 11.248], [3.111, 6.687, 0.033], [8.007, 12.323, 6.847], [11.275, 4.321, 9.926], [8.64, 9.081, 7.773], [2.455, 7.843, 11.084], [4.867, 12.256, 2.847], [1.639, 9.778, 7.814], [6.042, 4.428, 0.98], [3.155, 0.346, 12.759], [10.218, 2.794, 11.372], [11.133, 10.697, 13.116], [11.627, 0.991, 8.237], [9.622, 11.015, 11.361], [0.873, 6.192, 8.212], [10.166, 9.741, 1.67], [4.073, 11.389, 10.333], [3.629, 1.904, 3.361], [7.781, 11.724, 4.561], [11.579, 8.465, 5.279], [3.185, 10.447, 13.955], [9.244, 6.449, 0.398], [5.822, 9.873, 10.077], [1.624, 7.164, 2.677], [8.587, 4.639, 3.851], [8.884, 1.29, 5.794], [11.495, 7.057, 12.36], [11.386, 1.654, 3.025], [0.531, 13.375, 13.896], [9.087, 2.595, 0.303], [9.109, 13.24, 3.274], [2.76, 13.395, 6.032], [2.123, 11.683, 4.603], [6.07, 0.414, 1.183], [8.579, 14.305, 10.052], [6.197, 12.908, 12.711], [13.74, 7.404, 11.837], [6.33, 9.147, 12.275], [0.237, 10.374, 2.07], [14.551, 2.494, 11.991], [14.268, 8.806, 13.727], [5.991, 6.831, 12.215], [4.699, 9.216, 6.297], [0.242, 11.233, 10.791], [4.653, 5.824, 4.294]], "Te": [[5.804, 8.59, 2.341], [2.511, 4.78, 3.295], [5.14, 2.669, 8.925], [0.691, 4.27, 13.735], [14.07, 11.589, 4.715], [8.181, 5.878, 11.414], [9.782, 7.979, 3.598], [11.127, 11.717, 2.853], [10.593, 12.432, 7.019], [1.145, 8.016, 5.023], [6.86, 8.598, 4.91], [5.593, 1.913, 4.944]]}}, "run_times": ["melt and quench on a learned NEP in LAMMPS, and an anneal on PET-MAD-S 1.6, 6 runs (100 atoms): 1,095 to 1,138 s each on 4 vCPUs (AMD EPYC).", "r²SCAN+rVV10 relaxation in VASP, 6 runs (100 atoms): 362 to 1,221 s each on 16 vCPUs (AMD EPYC, Intel Xeon).", "r²SCAN response to a field in VASP, 4 runs (100 atoms): 972 to 2,777 s each on 16 vCPUs (AMD EPYC, Intel Xeon).", "r²SCAN+rVV10 force constants in VASP, 4 runs (100 atoms): 678 to 1,059 s each on 16 vCPUs (AMD EPYC, Intel Xeon).", "r²SCAN+rVV10 elastic constants in VASP, 6 runs (100 atoms): 662 to 1,187 s each on 16 vCPUs (AMD EPYC, Intel Xeon).", "HSE06 levels in VASP, 4 runs (100 atoms): 147 to 259 s each on 16 vCPUs (AMD EPYC, Intel Xeon).", "r²SCAN optical spectrum in VASP, 4 runs (100 atoms): 404 to 726 s each on 16 vCPUs (AMD EPYC, Intel Xeon)."]}